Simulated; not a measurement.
{"formula": "LiBa2OsN4", "space_group": "P2_1/m", "property": "Mössbauer parameters", "of": {"nucleus": "189Os"}, "method": {"name": "r²SCAN", "program": "dft", "known_error": "These runs use the DFT code's usual PAW data, as the ground state did."}, "notes": ["The parameters are for atoms at rest. Velocities are for the γ ray of 36.2 keV. The coupling is eQVzz, for the ground level's tabulated quadrupole moment Q of +860 mb (Stone, IAEA, INDC(NDS)-0833, 2021).", "The hyperfine field rests on the calculated magnetic order, leaves out its orbital and dipolar parts, which can be as large, and isn't given as a value. It has hardly been tested at this nucleus, and may be several times off.", "The isomer shift is against a source of ¹⁸⁹Ir, from the density at the nucleus by a straight line that is fitted to the measured shifts of 5 sites. So few sites, none of them in an alloy, make the known error itself unsure, and three of them are complex ions, which we calculated in salts of our own choice. We haven't compared this nucleus's calculated couplings with measured ones.", "Spin–orbit coupling is left out, which can move the gradients at and beside Os. In our tests it moved some heavy elements' by next to nothing, and Bi's in Bi₂Se₃ by over half.", "The gradients are those of the magnetic state, whose order, uneven filling of the orbitals or slight distortion can give a site a gradient or an asymmetry that the structure's symmetry forbids."], "caution": "The crystal's structure or ground state is in some doubt; see the notes after the results.", "structure": {"cell": {"a": 6.547, "b": 5.96, "c": 7.501, "beta": 109.95}, "sites": [["Li", "2e", 0.1484, 0.25, 0.3625], ["Ba", "2e", 0.6912, 0.25, 0.4196], ["Ba", "2e", 0.7655, 0.25, 0.9419], ["Os", "2e", 0.212, 0.25, 0.7901], ["N", "2e", 0.3751, 0.25, 0.037], ["N", "2e", 0.378, 0.25, 0.6337], ["N", "4f", 0.0365, 0.0053, 0.7374]], "relaxed_in": "r²SCAN", "starting_structure": "a guess, made by putting other elements into another crystal's structure, and relaxing or resizing it with learned potentials"}, "values": {"sites": {"Os": {"isomer_shift_mm_per_s": -2.81, "quadrupole_coupling_mm_per_s": -3.0, "Vzz_1e21_V_per_m2": -4.21, "asymmetry": 0.18, "Vzz_axis": "along a", "contact_hyperfine_field_T": null}}}, "ground_state": {"method": "r²SCAN", "program": "dft", "energy_above_hull_meV_per_atom": 0, "magnetic_order": "antiferromagnetic"}, "notes_on_the_results": {"notes": ["At Os the calculation gives a contact hyperfine field of size 16.6 T.", "By Löwdin's projections in the DFT code, Os's d orbitals hold 6.00 electrons, and dxy + dx²−y² − (dxz + dyz)/2 − dz² is −0.06, with z along the axis of Vzz. These counts move charge from anions to cations, so they compare only between sites with like neighbours, and to about 0.03 electron. A positive imbalance makes Vzz more positive, but uneven p orbitals, which aren't counted, often outweigh it.", "The remaining notes are on the crystal's structure and ground state.", "Only some starts reach its moments, and DFT often gives such a metal moments that the real one lacks, so this one's may not be real."]}, "run_times": {"this_property": ["r²SCAN single point with electric field gradients (32 atoms, 196 k-points, spin-polarised): 56 s on 16 vCPUs (Intel Xeon).", "r²SCAN single point with electric field gradients on a coarser k-mesh as a check (32 atoms, 96 k-points, spin-polarised): 91 s on 16 vCPUs (Intel Xeon).", "r²SCAN single point (32 atoms, 168 k-points, spin-polarised): 70 s on 16 vCPUs (AMD EPYC).", "Together these used 58 vCPU-minutes."]}}